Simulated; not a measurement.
{"formula": "AcCuTeO6", "space_group": "P312", "property": "magnetic ground state among collinear orders", "method": {"name": "r²SCAN", "program": "dft", "known_error": "On insulators without a U in our tests, it told rightly whether a magnet has a net moment or is an antiferromagnet in 124 of 135, missed measured ordered moments by 0.4 μB on average, and gave an order to 9 of 22 that really have none."}, "notes": ["The moments are spins alone, and a site's is that within a sphere whose radius is about 0.4 of its atom's shortest bond.", "The values with spin–orbit coupling rest on a further run, with no atom moved and the spins started along c. All the others leave it out."], "caution": "Some of these results are doubtful; see the notes after them.", "structure": {"cell": {"a": 5.171, "c": 5.408}, "sites": [["Cu", "1a", 0, 0, 0], ["Ac", "1d", "1/3", "2/3", 0.5], ["Te", "1e", "2/3", "1/3", 0], ["O", "6l", 0.3424, 0.0494, 0.7968]], "relaxed_in": "r²SCAN", "starting_structure": "a calculated one from the Alexandria database"}, "values": {"magnetic_order": "antiferromagnetic", "kind_of_order_is_decided_in_this_method": true, "net_moment_μB_per_formula_unit": 0.0, "site_moments_μB": {"Cu": [1.03, -1.03], "O": [0.15, -0.15, 0.13, -0.13]}, "with_spin_orbit": {"sizes_of_spin_moments_μB": {"Cu": 1.02, "O": 0.14}}, "without_it_on_the_same_k_points": {"sizes_of_spin_moments_μB": {"Cu": 1.03, "O": 0.14}}, "list_of_orders": [{"order": "the ground state's order (spins opposed in 2/3 of the Cu–Cu pairs at 5.17 Å and all at 5.41 Å)", "energy_meV_per_magnetic_atom": -4.1}, {"order": "spins opposed in 2/3 of the Cu–Cu pairs at 5.17 Å and half at 5.41 Å", "energy_meV_per_magnetic_atom": -3.9}, {"order": "spins opposed in 2/3 of the Cu–Cu pairs at 5.17 Å and none at 5.41 Å", "energy_meV_per_magnetic_atom": -3.8}, {"order": "spins opposed in none of the Cu–Cu pairs at 5.17 Å and all at 5.41 Å", "energy_meV_per_magnetic_atom": -0.5}, {"order": "parallel spins", "energy_meV_per_magnetic_atom": 0}]}, "ground_state": {"method": "r²SCAN", "program": "dft", "energy_above_hull_meV_per_atom": 0}, "notes_on_the_results": {"notes": ["By their coarse meshes of k-points, the list's energies can be several meV off.", "Spins are opposed in 2/3 of the Cu–Cu pairs at 5.17 Å and in all at 5.41 Å. The spins form alternating (101) layers, 3.4 Å apart.", "This is the lowest state found from six collinear starts. The list's distances and energies, per Cu, are from rougher runs with fewer k-points, on the structure relaxed from parallel spins. With the full k-points, and relaxed only where that promised a gain, this state lies 4.2 meV per Cu below parallel spins. Relaxing this order promised next to no gain, so its structure is the one to which the parallel start relaxed. The list leaves out the state without moments, which lies at +730.", "Without a U, the gap in r²SCAN of a compound with moments on an open d shell can be several times too narrow."]}}